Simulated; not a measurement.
{"formula": "WCo7", "space_group": "P-6m2", "property": "phonon-limited electrical resistivity", "method": {"name": "Harmonic phonons and their coupling to each spin's electrons by linear response in PBEsol, without spin–orbit coupling, and then the Boltzmann equation with the spins held in the ground state's order, whose result our own script scales to the converged plasma energies", "program": "dft", "known_error": "It leaves out magnons and disorder of the spins, and in our tests it gave 0.24 to 0.79 times the measured resistivities of seven magnets that are ordered at 300 K, and Fe's current a polarisation of 21%, against 77% measured in a film (arXiv:2412.20531)."}, "notes": ["The resistivity is the ordered model's. Scattering by disorder is left out, and can far outweigh the phonons', so the disordered alloy's may be many times higher.", "The mesh of phonons stands for a supercell 12 Å wide.", "The resistivity that is given without an axis is the inverse of the conductivity's mean over directions, any mean free path is a mean too, and each plasma energy a root mean square.", "Magnons and disorder of the spins are left out. They add to the resistivity and mix the two spins' currents, the more so the nearer the ordering temperature is, which isn't calculated here. Spin–orbit coupling, which mixes the spins, is left out too, and may matter with W.", "A magnet's phonons are interpolated plainly, with no correction from the mesh for the Fermi surface, which can put λ a fifth or more off.", "These numbers are for spins that are held in order, which can itself make directions differ. If the real crystal orders only below 300 K, or not at all, then at 300 K its current isn't polarised, and any disordered moments may scatter more than the phonons do.", "It's in PBEsol since the DFT code's linear response in r²SCAN doesn't take magnets.", "The remaining notes are on the crystal's structure and ground state.", "r²SCAN puts the magnetic metals Cr, Fe and Co too low in energy beside many of their compounds, so one that has been made can seem unstable, most of all where that element is among its competing phases.", "r²SCAN can give a metal moments that are too large, or that the real one lacks, and can choose the wrong order."], "caution": "Some of these results are doubtful; see the notes after them.", "values": {"resistivity_300K_microohm_cm": 27, "resistivity_by_axis_300K_microohm_cm": {"a": 29, "c": 23}, "current_weighted_mean_free_path_300K_nm": 6.9, "currents_spin_polarisation_towards_the_majority_percent": 15, "largest_size_of_that_polarisation_along_any_direction_percent": 29, "carriers_by_spin": {"majority": {"plasma_energy_eV": 2.0, "states_at_fermi_level_per_eV_per_atom": 0.29, "electron_phonon_coupling_lambda": 0.16, "transport_electron_phonon_coupling": 0.17}, "minority": {"plasma_energy_eV": 2.7, "states_at_fermi_level_per_eV_per_atom": 0.67, "electron_phonon_coupling_lambda": 0.41, "transport_electron_phonon_coupling": 0.44}}}, "structure": {"cell": {"a": 5.03, "c": 4.048}, "sites": [["W", "1a", 0, 0, 0], ["Co", "1d", "1/3", "2/3", 0.5], ["Co", "3j", 0.4991, 0.5009, 0], ["Co", "3k", 0.8277, 0.1723, 0.5]], "relaxed_in": "r²SCAN", "starting_structure": "an ordered model of a disordered alloy, made by putting other elements into a structure from the Materials Project or the Crystallography Open Database and relaxing it with the learned potential PET-OMat"}, "ground_state": {"method": "r²SCAN", "program": "dft", "energy_above_hull_meV_per_atom": 161, "magnetic_order": "ferromagnetic"}, "notes_on_the_results": {"notes": ["The values aren't for the structure given, but for the one to which it relaxes again in PBEsol, where its volume is 2.6% smaller. The moments within its atoms' spheres are 27% smaller than the ground state's, and its net moment is 6.82 μB per formula unit, against the ground state's 8.78.", "The current is shared between the spins by Ziman's formula, as if only phonons scattered, and no collision flipped a spin. Its polarisation is then +15% in the mean over directions, and runs from −5% to +29% with the direction.", "Any mean free path isn't scaled to the converged plasma energies, and its convergence wasn't checked. With an eighth of the points on the mesh for the Fermi surface, the resistivity differs by up to 5%. For a spin that carries much of the current, the density of states on the mesh for the Fermi surface is 5% below the converged one, so λ is probably about as much too low. The phonons' own mesh wasn't refined. The phonons were calculated directly at none of the wavevectors that would double the primitive cell, so an instability there could be missed."]}, "run_times": {"this_property": ["PBEsol single point, 2 runs (8 atoms, spin-polarised): 8 s (150 k-points) and 25 s (1,300 k-points) on 4 vCPUs (AMD EPYC).", "PBEsol relaxation (8 atoms, 576 k-points, spin-polarised, 6 steps): 27 s on 4 vCPUs (AMD EPYC).", "PBEsol DFPT electron–phonon coupling with its ground state and Boltzmann resistivity (8 atoms, 9×9×9 k-mesh, 3×3×3 q-mesh, 22×22×22 fine k- and q-mesh, spin-polarised): 76 min on 60 vCPUs (Intel Xeon).", "Together these used 76 vCPU-hours."]}}